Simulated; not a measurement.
{"formula": "Ba3PtAl10O20", "space_group": "C2/m", "property": "Seebeck coefficient against doping and temperature", "of": {"carriers": "holes"}, "method": {"name": "Boltzmann equation at a constant relaxation time, on r²SCAN's bands with spin–orbit coupling", "program": "The DFT code and BoltzTraP2 26.3.1", "known_error": "In our only tests with gaps over 1 eV in r²SCAN, on three oxides and TiCoSb, whose gaps reach 2.2 eV, it fell short of all 14 measured coefficients, typically by a third. Our checks add no k-points between the lines that a note describes, so a value can occasionally be off by several times what they show, above all where many bands cross near an edge, as in a supercell."}, "notes": ["Each mass is that of one parabolic band with as many holes and the same conductivity or Seebeck coefficient.", "While one sign of carrier conducts, the coefficient depends on how the relaxation time changes with energy, and not on its length. The second set of values has scattering in proportion to the density of states, which in doped crystals missed measurements by more, nearly always falling short, and sometimes had the wrong sign.", "The highest power factor is sought among the dopings of 10¹⁷ to 10²¹ per cm³ that give the coefficient the carriers' own sign, and leave the Fermi level within 0.5 eV of the gap.", "Doping only moves the Fermi level in the static crystal's bands, which is crude at 10²¹ per cm³. Phonon drag and polarons are left out, and whether the crystal can be so doped or so heated isn't calculated.", "The remaining notes are on the crystal's structure and ground state.", "In our tests on compounds of Rh, Ir, Pd, Pt or Au with oxygen or a halogen, the gap in r²SCAN was typically 30 to 50% narrower than HSE06's, which may itself be too wide."], "caution": "Some of these results are doubtful; see the notes after them.", "values": {"net_doping_per_cm3": [1e+18, 1e+19, 1e+20, 1e+21], "seebeck_coefficient_microvolt_per_K": {"300 K": [677, 479, 279, 64], "600 K": [701, 503, 302, 83], "900 K": [710, 511, 311, 93]}, "seebeck_coefficient_with_scattering_by_density_of_states_microvolt_per_K": {"300 K": [704, 506, 307, 87], "600 K": [720, 521, 320, 94], "900 K": [720, 522, 321, 98]}, "seebeck_coefficient_by_axis_microvolt_per_K": {"best conducting": {"300 K": [681, 482, 282, 66], "600 K": [703, 504, 304, 84], "900 K": [710, 512, 312, 93]}, "second": {"300 K": [603, 404, 202, -24], "600 K": [636, 438, 237, 18], "900 K": [662, 463, 263, 57]}, "third": {"300 K": [602, 403, 201, -24], "600 K": [636, 438, 237, 18], "900 K": [662, 463, 263, 57]}}, "conductivity_over_relaxation_time_1e18_per_ohm_m_s": {"300 K": [0.0062, 0.062, 0.62, 5.5], "600 K": [0.0054, 0.054, 0.53, 4.6], "900 K": [0.0045, 0.045, 0.44, 3.6]}, "conductivity_over_relaxation_time_by_axis_1e18_per_ohm_m_s": {"best conducting": {"300 K": [0.018, 0.18, 1.8, 16], "600 K": [0.016, 0.16, 1.6, 14], "900 K": [0.013, 0.13, 1.3, 11]}, "second": {"300 K": [0.00053, 0.0052, 0.047, 0.15], "600 K": [0.00026, 0.0025, 0.024, 0.11], "900 K": [0.00016, 0.0016, 0.015, 0.087]}, "third": {"300 K": [0.00031, 0.0031, 0.028, 0.088], "600 K": [0.00015, 0.0015, 0.014, 0.065], "900 K": [9.5e-05, 0.00095, 0.009, 0.051]}}, "fermi_level_below_the_valence_band_top_eV": {"300 K": [-0.15, -0.09, -0.03, 0.07], "600 K": [-0.34, -0.22, -0.1, 0.06], "900 K": [-0.54, -0.36, -0.18, 0.04]}, "conductivity_mass_in_electron_masses": {"300 K": [4.5, 4.5, 4.6, 5.1], "600 K": [5.2, 5.2, 5.3, 6.2], "900 K": [6.3, 6.3, 6.4, 7.8]}, "seebeck_mass_in_electron_masses": {"300 K": [4.2, 4.1, 4.0, 2.2], "600 K": [2.5, 2.5, 2.4, 1.5], "900 K": [1.8, 1.8, 1.7, 1.1]}, "highest_power_factor_over_relaxation_time_1e10_W_per_m_K2_s": {"300 K": 6.0, "600 K": 6.5, "900 K": 5.7}, "doping_at_that_power_factor_per_cm3": {"300 K": 3e+20, "600 K": 3e+20, "900 K": 3e+20}, "seebeck_coefficient_at_that_power_factor_microvolt_per_K": {"300 K": 190, "600 K": 195, "900 K": 200}, "gap_of_these_bands_eV": 3.22}, "structure": {"cell": {"a": 15.602, "b": 11.342, "c": 5.053, "beta": 108.05}, "sites": [["Ba", "2a", 0, 0, 0], ["Ba", "4i", 0.2771, 0, 0.2565], ["Pt", "2b", 0, 0.5, 0], ["Al", "4h", 0, 0.3642, 0.5], ["Al", "8j", 0.1358, 0.2862, 0.1639], ["Al", "8j", 0.1471, 0.1399, 0.6602], ["O", "4i", 0.1068, 0, 0.5323], ["O", "4i", 0.4361, 0, 0.5933], ["O", "8j", 0.0702, 0.3741, 0.8804], ["O", "8j", 0.0856, 0.2549, 0.4328], ["O", "8j", 0.1382, 0.1515, 0.9976], ["O", "8j", 0.2385, 0.3562, 0.3082]], "relaxed_in": "r²SCAN", "starting_structure": "a guess, made by putting other elements into another crystal's structure, and relaxing or resizing it with learned potentials"}, "ground_state": {"method": "r²SCAN", "program": "dft", "energy_above_hull_meV_per_atom": 0, "magnetic_order": "none"}, "notes_on_the_results": {"notes": ["The bands have a gap of 3.22 eV, against a gap of 3.22 eV without spin–orbit coupling.", "Within 0.3 eV of their top, the valence bands have maxima at the zone-boundary point k = (0, 0, 0.5) (one valley). Here k is in the reciprocal axes of the conventional cell. Valleys with a barrier of under 15 meV between them count as one. Where two bands cross, the interpolation can make the crossing look like a valley.", "The sums count the calculated bands' states within 1.2 eV of the band edges, with BoltzTraP2's limit on the Fermi function's argument (fd._FD_XMAX) set to 60. For the second set, our script finds the mean squared velocity at each energy in bins of 0.005 meV, on up to eight randomly shifted k-meshes.", "BoltzTraP2 interpolated the bands from 585 k-points that symmetry leaves distinct, and misses further points near the edges by about 1 meV. The crystal's lattice planes lie up to 9.0 Å apart, so each k-point near a band edge was put on a line of 16 across the zone, at right angles to those planes. As a check, the sums were repeated with lines of half as many, with other random shifts. That changes the given tables of Seebeck coefficients and conductivities by 1% or less, with a coefficient's size taken as at least 86 μV/K and at most 500.", "The values without an axis are for grains of all orientations side by side. In so low a symmetry the axes are the conductivity's principal ones, which are found anew at each doping and temperature. It can conduct under 5% as well along the second and along the third as it does at best, so the coefficient there is of little use."]}, "run_times": {"this_property": ["r²SCAN+SOC single point with band energies, 2 runs (34 atoms, 24 k-points): 25 s (bands at 34 k-points) and 1.8 min (bands at 97 k-points) on 16 vCPUs.", "r²SCAN+SOC single point with band energies, 3 runs (34 atoms, 24 k-points): from 2.6 min to 5.3 min (both of those: bands at 167 k-points) on 16 vCPUs (Intel Xeon), summing to 13 min.", "BoltzTraP2, band interpolation and Boltzmann transport, 2 runs (34 atoms, 6 bands): 8 s (241 irreducible k-points) and 13 s (585 irreducible k-points) on 4 vCPUs (AMD EPYC).", "BoltzTraP2, band interpolation and search for valleys (34 atoms, 6 bands, 91 irreducible k-points): 2 s on 4 vCPUs (AMD EPYC).", "Together these used 4.0 vCPU-hours."]}}